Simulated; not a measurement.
{"series": "Loss of nBu from M(nBu)(NMe2)3 as a radical, in the gas", "what_changes": "the central atom, M", "about": "These values are gathered from the members' own records, and the series may have further members that aren't given here. A pair of members is compared in the methods that have both. The methods disagree on it if two put it in opposite orders, each by more than any stated margin, and it's otherwise too close to tell if one is within that margin. Signs are counted likewise. A percentage is null where the mean size is within the margin. Agreement between methods doesn't show that they're right.", "quantities": [{"quantity": "the reaction's enthalpy at 298 K, in kJ/mol", "methods_and_checks": [{"for": ["Ti(nBu)(NMe2)3", "Zr(nBu)(NMe2)3", "Hf(nBu)(NMe2)3"], "about": "Single points, in Gaussian bases, on PBE0-D3(BJ) structures, with shared vibrational and spin–orbit terms. CCSD(T) is in a triple-zeta basis, with MP2's correction to quadruple zeta. A member may never have been made. The check that follows covers only the members that are marked as within it. On 30 measured transition metals' bond enthalpies (nearly all to F, Cl or methyl, and none of them to Zr or Hf), ωB97M-V is off by a mean of 18 kJ/mol (4.8%), and passes the marks that were set beforehand."}, {"for": ["Si(nBu)(NMe2)3"], "about": "Single points, in Gaussian bases, on PBE0-D3(BJ) structures, with shared vibrational and spin–orbit terms. CCSD(T) is in a triple-zeta basis, with MP2's correction to quadruple zeta. A member may never have been made. The check that follows covers only the members that are marked as within it. On 36 measured main-group bond enthalpies (nearly all to H, halogens or alkyls, and none of them to Ga or In), ωB97M-V is off by a mean of 10 kJ/mol (3.1%), and passes the marks that were set beforehand."}], "members": [{"member": "Ti(nBu)(NMe2)3", "note": "It's within the check.", "ωB97M-V": 249.1, "PBE0-D3(BJ)": 245.2, "r²SCAN-D4": 247.9, "ωB97M(2)": 267.0, "CCSD(T)": 273.3}, {"member": "Zr(nBu)(NMe2)3", "ωB97M-V": 296.3, "PBE0-D3(BJ)": 278.6, "r²SCAN-D4": 264.1, "ωB97M(2)": 294.2, "CCSD(T)": 292.9}, {"member": "Hf(nBu)(NMe2)3", "ωB97M-V": 323.4, "PBE0-D3(BJ)": 302.9, "r²SCAN-D4": 287.5, "ωB97M(2)": 322.6, "CCSD(T)": 316.5}, {"member": "Si(nBu)(NMe2)3", "note": "It's within the check.", "ωB97M-V": 382.7, "PBE0-D3(BJ)": 353.9, "r²SCAN-D4": 333.7, "ωB97M(2)": 379.7, "CCSD(T)": 373.8}], "agreement": {"margin": 4.0, "all methods": {"on_each_member's_sign": {"agree": 4, "disagree": 0}, "on_each_pair's_order": {"agree": 6, "disagree": 0}}, "PBE0-D3(BJ) against ωB97M-V": {"on_each_member's_sign": {"agree": 4, "disagree": 0}, "on_each_pair's_order": {"agree": 6, "disagree": 0}, "mean_difference": -17.7, "mean_absolute_difference_as_percent_of_the_mean_size": 5.7, "mean_absolute_difference_in_changes_between_members_as_percent_of_their_mean_size": 18.1}, "r²SCAN-D4 against ωB97M-V": {"on_each_member's_sign": {"agree": 4, "disagree": 0}, "on_each_pair's_order": {"agree": 6, "disagree": 0}, "mean_difference": -29.6, "mean_absolute_difference_as_percent_of_the_mean_size": 9.5, "mean_absolute_difference_in_changes_between_members_as_percent_of_their_mean_size": 34.4}, "ωB97M(2) against ωB97M-V": {"on_each_member's_sign": {"agree": 4, "disagree": 0}, "on_each_pair's_order": {"agree": 6, "disagree": 0}, "mean_difference": 3.0, "mean_absolute_difference_as_percent_of_the_mean_size": 1.9, "mean_absolute_difference_in_changes_between_members_as_percent_of_their_mean_size": 15.0}, "CCSD(T) against ωB97M-V": {"on_each_member's_sign": {"agree": 4, "disagree": 0}, "on_each_pair's_order": {"agree": 6, "disagree": 0}, "mean_difference": 1.25, "mean_absolute_difference_as_percent_of_the_mean_size": 3.5, "mean_absolute_difference_in_changes_between_members_as_percent_of_their_mean_size": 24.0}}}, {"quantity": "the length of the bond that breaks, in Å", "methods_and_checks": ["Relaxed in PBE0-D3(BJ), in the DFT code. On 33 measured gas-phase bond lengths, PBE0-D3(BJ) is off by a mean of 0.009 Å (0.5%), and passes the marks that were set beforehand."], "members": [{"member": "Ti(nBu)(NMe2)3", "PBE0-D3(BJ)": 2.117}, {"member": "Zr(nBu)(NMe2)3", "PBE0-D3(BJ)": 2.271}, {"member": "Hf(nBu)(NMe2)3", "PBE0-D3(BJ)": 2.247}, {"member": "Si(nBu)(NMe2)3", "PBE0-D3(BJ)": 1.875}]}]}